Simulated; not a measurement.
{"material": "amorphous SiO₂/largely crystalline HfO₂ with an oxide layer of 75% Nd and 25% Dy", "family": "dipole layers between amorphous silica and largely crystalline hafnia", "design": {"dopant": "Dy", "codopant": "Nd", "share": 75}, "added_cations_1e14_per_cm2": {"Dy": 1.81, "Nd": 5.44}, "method": "Learned potentials made this structure. NEP89 quenched the two films, and PET-MAD relaxed them, and then, with every mass set to 25 u, melted the middle of the stack at 5000 K, held it at 3200 K for 4.5 ps, cooled it to 1400 K in 9 ps and then to 100 K, and relaxed it. r²SCAN in our DFT code at 500 eV (PAW, Γ point, dipole correction) then relaxed it for up to 12 steps, towards 0.12 eV/Å. Atoms tagged 0 stayed where the potentials put them, and those tagged 2 moved as one body. The undoped stacks' and crystalline oxides' values were calculated beforehand in our DFT code, with the same PAW files. A threshold shift is the vacuum step of a blank, which is the same stack with a layer of HfO₂, less this stack's. The learned potential is poor for open 4f shells, so it melted Y in place of Dy, and only the DFT relaxation tells the two apart. There Dy is trivalent, with its 4f electrons held in the core, so their levels are left out of the gap. The learned potential is poor for open 4f shells, so it melted La in place of Nd, and only the DFT relaxation tells the two apart. There Nd is trivalent, with its 4f electrons held in the core, so their levels are left out of the gap.", "check_against_measurements": "This method missed its check: for six elements, differences between mean shifts were 0.32 V off, where 0.25 was allowed and predicting no change gives 0.44. That supports a large change's direction, and not its size. The other quantities are unchecked. Measured with Dy alone, in other stacks: about −0.25 V from a 1 nm cap, of which an unknown share reached the interface (Van Elshocht et al., Journal of Vacuum Science and Technology B 27, 209, 2009). No measured shift was compared for Nd.", "limits": "There is no silicon channel, gate metal or fixed charge, and the layer was put at the interface by hand. The potentials have no explicit long-range electrostatics. PET-MAD's energies favour large dipoles more than r²SCAN's do, so it probably exaggerates differences between layers. The slab's free faces can set its gap. The melt's height is fixed by an assumed volume for each oxide, which the added thickness mostly repeats.", "note": "This is one small glass. Its step scatters from glass to glass by 0.6 to 1.2 V, depending on the layer, so only the mean of many is a prediction. A state's shares are as our DFT code divides it among the atoms, and another division would give other shares.", "caution": "Some of these results are doubtful; see the notes after them.", "zero_of_the_shifts": "The blank only adds HfO₂ to HfO₂, which should shift nothing, yet its vacuum step lies 0.26 ± 0.05 V from that of the stack with no layer, for an unknown cause. So the zero of these shifts is unsure by about that much, and those from the blank were mostly more negative than the measured ones.", "threshold_shift_of_all_cells_V": {"mean": -0.584, "standard_error": 0.072, "cells": 128, "mean_from_the_stack_with_no_layer": -0.319}, "r2SCAN": {"vacuum_step_hafnia_less_silica_eV": -0.988, "slab_gap_eV": 3.958, "highest_filled_state_shares": {"O": 0.96, "Si": 0.01, "Hf": 0.01, "Nd": 0.01, "Dy": 0.0}, "lowest_empty_state_shares": {"O": 0.49, "Si": 0.02, "Hf": 0.21, "Nd": 0.25, "Dy": 0.04}, "threshold_shift_V": -0.01, "largest_force_left_eV_per_angstrom": 0.08, "dopants": {"Dy": {"effective_coordination_number": 5.16, "oxygen_bond_angstrom": 2.235, "share_of_its_oxygens_on_Si": 0.67, "share_of_its_oxygens_on_Hf": 0.22}, "Nd": {"effective_coordination_number": 5.39, "oxygen_bond_angstrom": 2.404, "share_of_its_oxygens_on_Si": 0.21, "share_of_its_oxygens_on_Hf": 0.71}}, "Si_O_Si_bridges": 44, "oxygens_on_one_Si": 8, "O_O_bonds": 0}, "structure_from_the_learned_potentials": {"cell_angstrom": [10.5, 10.5, 29.0], "elements": "O O Si Si Si Si O Si O O O Si O O O O O O O O Si Si Si Si O O O O O O O Si O O O O O O Si O Si O O O Si Si Si Si O O Si Si Si O O O Si O O O O O O Si Si Si O O O O O O Hf O O O Hf O Hf O O Hf Hf O Hf O O O O Hf O Hf Hf O O O O O O O O O O O O O O O O Hf O O Hf Hf O Hf O O O O Hf Hf Hf O Hf Hf Hf Hf O O O O O O Hf O O O O Hf Hf O O Hf O O O O O O Nd Dy Nd O Nd Nd O Nd O O Nd Dy O O", "tags": "01000011111001110101001001000010001001101101101111101111101100010011000011211122222122212221112211222121211111121222211212121221121122211211212111111111111111111111", "positions_angstrom": [[1.488, 1.186, 6.805], [3.632, 1.557, 9.549], [5.208, 3.607, 6.149], [2.001, 6.512, 8.37], [0.108, 1.765, 7.5], [2.524, 10.424, 6.579], [1.776, 2.753, 10.924], [8.744, 2.384, 12.803], [4.254, 3.283, 11.486], [3.6, 0.894, 12.034], [7.299, 3.159, 12.494], [10.142, 4.735, 7.799], [2.964, 9.984, 8.098], [10.287, 8.765, 9.648], [4.649, 9.741, 10.232], [8.439, 0.79, 12.887], [0.076, 7.246, 5.006], [7.978, 8.698, 13.228], [6.92, 10.474, 6.018], [6.094, 10.331, 12.409], [5.449, 0.636, 6.352], [6.545, 5.991, 6.291], [4.226, 4.906, 11.429], [3.738, 6.014, 6.014], [5.057, 3.62, 7.766], [6.634, 3.991, 9.946], [7.717, 6.801, 5.535], [5.443, 2.107, 5.672], [2.614, 6.814, 5.181], [1.752, 9.341, 5.647], [2.073, 7.281, 9.782], [5.653, 4.68, 8.829], [9.348, 0.839, 6.99], [1.266, 7.563, 7.374], [8.215, 7.23, 9.64], [9.539, 5.99, 6.979], [3.376, 6.123, 7.599], [3.933, 9.02, 12.809], [8.989, 5.923, 10.235], [9.103, 8.836, 6.12], [4.599, 10.077, 11.823], [0.154, 1.694, 9.14], [10.342, 3.314, 7.019], [9.668, 2.643, 11.477], [6.921, 4.38, 11.506], [9.23, 7.217, 5.935], [3.254, 2.142, 10.996], [7.71, 9.987, 12.305], [4.452, 5.282, 9.836], [9.201, 4.734, 9.146], [0.413, 1.834, 10.778], [4.172, 0.146, 8.977], [2.418, 5.03, 13.8], [8.19, 5.384, 11.534], [10.345, 6.48, 10.932], [3.814, 5.08, 14.623], [0.757, 7.81, 10.583], [7.96, 9.428, 8.215], [0.735, 0.538, 11.641], [8.078, 9.689, 10.766], [6.523, 4.466, 5.723], [3.907, 4.44, 5.586], [3.986, 0.092, 5.832], [8.647, 8.803, 9.542], [1.427, 7.761, 5.757], [8.323, 10.082, 6.788], [2.927, 5.424, 12.232], [1.824, 3.53, 14.0], [5.176, 6.732, 5.824], [1.083, 5.178, 8.41], [6.45, 5.825, 7.941], [5.37, 0.556, 7.971], [7.416, 1.335, 19.838], [6.032, 6.431, 15.61], [7.578, 4.14, 22.172], [0.7, 0.321, 17.996], [0.4, 6.137, 16.27], [9.262, 5.498, 20.352], [7.579, 7.921, 23.551], [0.583, 6.674, 21.97], [4.078, 4.145, 22.182], [5.829, 5.256, 22.455], [4.077, 7.924, 23.557], [9.418, 8.039, 19.724], [5.829, 0.012, 22.464], [0.578, 4.144, 22.181], [9.328, 1.375, 23.944], [9.178, 6.617, 15.24], [2.327, 1.38, 23.951], [4.078, 2.676, 23.575], [5.828, 1.377, 23.941], [0.664, 7.022, 19.908], [7.551, 6.979, 19.764], [7.642, 5.537, 18.204], [2.328, 9.072, 23.988], [2.328, 3.824, 23.994], [2.56, 2.641, 19.793], [5.766, 8.018, 20.006], [9.325, 3.82, 23.993], [0.581, 9.398, 22.171], [4.071, 1.426, 21.988], [3.523, 7.812, 15.437], [2.327, 6.629, 23.935], [0.45, 9.286, 14.644], [7.577, 1.422, 21.986], [0.34, 3.048, 18.784], [0.532, 5.625, 18.465], [5.935, 5.487, 20.283], [7.374, 8.149, 18.053], [4.131, 6.146, 16.284], [4.21, 5.173, 18.358], [4.066, 6.674, 21.971], [5.763, 9.35, 18.277], [0.58, 7.922, 23.556], [5.83, 9.068, 23.983], [2.328, 0.018, 22.469], [7.578, 9.395, 22.165], [2.348, 7.966, 19.606], [6.003, 3.622, 16.687], [4.077, 9.399, 22.172], [3.979, 1.259, 19.909], [0.578, 2.675, 23.576], [6.075, 4.204, 18.603], [9.33, 6.625, 23.923], [0.757, 1.298, 19.733], [9.328, 5.256, 22.455], [2.328, 5.262, 22.46], [4.073, 6.844, 19.759], [5.522, 2.542, 19.523], [5.831, 3.822, 23.994], [2.708, 2.83, 17.073], [2.301, 0.148, 20.39], [5.826, 6.628, 23.922], [0.58, 1.427, 21.989], [7.578, 2.673, 23.572], [2.362, 5.461, 20.292], [9.332, 0.565, 20.191], [9.327, 9.065, 23.981], [7.307, 0.308, 18.173], [9.359, 4.402, 18.647], [9.33, 0.012, 22.464], [4.087, 0.272, 18.157], [7.577, 6.668, 21.968], [2.211, 4.224, 18.515], [9.241, 2.913, 14.232], [2.61, 0.662, 15.231], [9.769, 4.396, 16.603], [5.784, 0.122, 20.32], [7.923, 3.076, 19.037], [0.509, 7.888, 17.242], [0.883, 2.365, 15.602], [10.029, 7.742, 13.57], [7.693, 4.815, 15.367], [4.348, 7.786, 17.903], [4.475, 1.677, 16.198], [2.433, 9.247, 16.964], [2.234, 5.41, 16.749], [5.659, 8.436, 14.51], [1.215, 6.084, 14.299], [5.557, 9.872, 16.223], [9.277, 9.401, 17.747], [1.89, 10.066, 13.231], [5.678, 5.244, 12.134], [1.075, 8.371, 12.032]]}, "structure_after_r2SCAN": {"cell_angstrom": [10.5, 10.5, 29.0], "elements": "O O Si Si Si Si O Si O O O Si O O O O O O O O Si Si Si Si O O O O O O O Si O O O O O O Si O Si O O O Si Si Si Si O O Si Si Si O O O Si O O O O O O Si Si Si O O O O O O Hf O O O Hf O Hf O O Hf Hf O Hf O O O O Hf O Hf Hf O O O O O O O O O O O O O O O O Hf O O Hf Hf O Hf O O O O Hf Hf Hf O Hf Hf Hf Hf O O O O O O Hf O O O O Hf Hf O O Hf O O O O O O Nd Dy Nd O Nd Nd O Nd O O Nd Dy O O", "tags": "01000011111001110101001001000010001001101101101111101111101100010011000011211122222122212221112211222121211111121222211212121221121122211211212111111111111111111111", "positions_angstrom": [[1.488, 1.186, 6.805], [3.631, 1.542, 9.554], [5.208, 3.607, 6.149], [2.001, 6.512, 8.37], [0.108, 1.765, 7.5], [2.524, 10.424, 6.579], [1.761, 2.692, 10.923], [8.706, 2.316, 12.748], [4.269, 3.233, 11.477], [3.605, 0.828, 12.015], [7.27, 3.155, 12.49], [10.142, 4.735, 7.799], [2.964, 9.984, 8.098], [10.265, 8.718, 9.613], [4.679, 9.709, 10.183], [8.351, 0.735, 12.857], [0.076, 7.246, 5.006], [7.99, 8.59, 13.169], [6.92, 10.474, 6.018], [6.06, 10.171, 12.408], [5.449, 0.636, 6.352], [6.545, 5.991, 6.291], [4.189, 4.856, 11.37], [3.738, 6.014, 6.014], [5.057, 3.62, 7.766], [6.637, 3.978, 9.932], [7.717, 6.801, 5.535], [5.443, 2.107, 5.672], [2.614, 6.814, 5.181], [1.752, 9.341, 5.647], [2.079, 7.286, 9.772], [5.653, 4.68, 8.829], [9.348, 0.839, 6.99], [1.266, 7.563, 7.374], [8.18, 7.205, 9.64], [9.539, 5.99, 6.979], [3.376, 6.123, 7.599], [3.87, 8.891, 12.649], [8.96, 5.894, 10.216], [9.103, 8.836, 6.12], [4.576, 10.005, 11.77], [0.158, 1.668, 9.128], [10.342, 3.314, 7.019], [9.614, 2.565, 11.416], [6.891, 4.375, 11.494], [9.23, 7.217, 5.935], [3.244, 2.102, 11.009], [7.688, 9.899, 12.287], [4.434, 5.251, 9.794], [9.178, 4.713, 9.124], [0.4, 1.782, 10.766], [4.172, 0.146, 8.977], [2.33, 4.819, 13.568], [8.173, 5.367, 11.531], [10.336, 6.424, 10.877], [3.788, 4.839, 14.274], [0.732, 7.764, 10.543], [7.96, 9.428, 8.215], [0.704, 0.478, 11.628], [8.059, 9.663, 10.743], [6.523, 4.466, 5.723], [3.907, 4.44, 5.586], [3.986, 0.092, 5.832], [8.628, 8.772, 9.529], [1.427, 7.761, 5.757], [8.323, 10.082, 6.788], [2.796, 5.324, 12.019], [1.734, 3.332, 13.772], [5.176, 6.732, 5.824], [1.083, 5.178, 8.41], [6.45, 5.825, 7.941], [5.37, 0.556, 7.971], [7.506, 0.967, 19.413], [6.037, 6.148, 15.238], [7.686, 3.777, 21.748], [0.793, 0.025, 17.575], [0.487, 5.886, 16.078], [9.315, 5.148, 19.945], [7.687, 7.558, 23.127], [0.691, 6.312, 21.545], [4.186, 3.783, 21.757], [5.937, 4.894, 22.031], [4.184, 7.561, 23.132], [9.495, 7.718, 19.395], [5.937, -0.35, 22.039], [0.686, 3.782, 21.757], [9.436, 1.012, 23.52], [9.236, 6.506, 15.208], [2.435, 1.017, 23.527], [4.186, 2.313, 23.151], [5.936, 1.014, 23.517], [0.81, 6.762, 19.468], [7.678, 6.616, 19.358], [7.766, 5.151, 17.745], [2.436, 8.71, 23.564], [2.436, 3.462, 23.57], [2.619, 2.308, 19.487], [5.906, 7.664, 19.623], [9.433, 3.458, 23.569], [0.689, 9.036, 21.747], [4.179, 1.064, 21.564], [3.516, 7.53, 15.114], [2.435, 6.267, 23.51], [0.546, 9.008, 14.686], [7.685, 1.06, 21.562], [0.481, 2.661, 18.226], [0.664, 5.228, 18.192], [6.062, 5.116, 19.869], [7.492, 7.79, 17.66], [4.166, 5.866, 15.932], [4.344, 4.873, 17.956], [4.174, 6.312, 21.546], [5.882, 8.984, 17.876], [0.688, 7.56, 23.132], [5.938, 8.705, 23.559], [2.436, -0.345, 22.045], [7.686, 9.032, 21.741], [2.529, 7.662, 19.367], [6.142, 3.262, 16.282], [4.184, 9.037, 21.747], [4.06, 0.922, 19.494], [0.686, 2.312, 23.152], [6.182, 3.852, 18.196], [9.437, 6.262, 23.499], [0.86, 0.971, 19.324], [9.436, 4.893, 22.031], [2.436, 4.9, 22.036], [4.209, 6.523, 19.386], [5.607, 2.152, 19.014], [5.939, 3.459, 23.57], [2.981, 2.513, 16.823], [2.388, -0.195, 19.951], [5.934, 6.265, 23.498], [0.688, 1.064, 21.564], [7.686, 2.31, 23.148], [2.527, 5.136, 19.903], [9.439, 0.197, 19.747], [9.435, 8.703, 23.557], [7.45, -0.05, 17.75], [9.475, 4.026, 18.291], [9.438, -0.351, 22.04], [4.179, -0.085, 17.755], [7.684, 6.306, 21.543], [2.374, 3.908, 18.207], [9.226, 2.814, 14.163], [2.675, 0.426, 15.033], [9.897, 4.151, 16.29], [5.872, -0.233, 19.89], [8.028, 2.735, 18.712], [0.717, 7.542, 17.259], [1.055, 2.186, 15.551], [10.027, 7.575, 13.51], [7.808, 4.606, 15.199], [4.418, 7.498, 17.533], [4.67, 1.312, 15.9], [2.501, 9.007, 16.638], [2.289, 5.009, 16.4], [5.615, 8.118, 14.163], [1.166, 5.898, 14.086], [5.66, 9.554, 15.838], [9.409, 9.073, 17.476], [1.881, 9.935, 13.166], [5.636, 5.258, 12.066], [1.025, 8.303, 11.994]]}, "notes_on_the_results": {"known_limit": "Where our DFT code holds a lanthanide's 4f shell in the core, it uses pslibrary's PAW files with an added f projector. That projector was set by agreement with VASP, so a repeat in VASP isn't wholly independent. "}, "run_times": ["melt and quench of 2 cells with the learned potential PET-MAD, 64 runs (164 atoms): 2,217 to 6,336 s each on 4 vCPUs (AMD EPYC, Intel Xeon).", "r²SCAN relaxation in our DFT code, 128 runs (164 atoms): 153 to 1,060 s each on 16 vCPUs (AMD EPYC, Intel Xeon).", "HSE06 single point in our DFT code, 4 runs (164 atoms): 430 to 1,171 s each on 16 vCPUs (AMD EPYC, Intel Xeon)."]}